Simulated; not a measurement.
{"formula": "Rb2P3", "space_group": "Fmmm", "property": "orbital make-up of the electronic states", "method": {"name": "r²SCAN+rVV10, with Löwdin's projections of the states", "program": "our DFT code", "known_error": "In our tests on 61 crystals, our DFT code and VASP agreed within 0.05 eV on a centre and 1 point on a share nine times in ten, but another choice of orbitals often changes a share by 10 to 60% of itself, and typically moves a centre by 0.1 eV, or by 0.3 for an early metal's d and 0.7 for a metal's p."}, "notes": ["Our DFT code projects the states on free atoms' orbitals, made orthogonal by Löwdin's method, and our own script averages over energy, so counts and shares are approximate.", "A shell's centre is the mean energy of the middle 80% of its filled states, over all its element's atoms, and its marks are the means around their 10% and 90% points. Its count includes its share of the bonds, so a formally empty shell has one too.", "Energies are from the valence-band top, and states are counted down to −17 eV. A shell may have gaps between its marks, so its centre is a mean and needn't be a level. Weight in a distant band can pull a mark far out, and the centre too.", "The shares of the highest filled and the lowest empty state are means over any states that are degenerate with them. Those within 0.3 eV can differ, since a flatter band nearby can outweigh that state.", "These states are calculated without spin–orbit coupling, which would split Rb 4p."], "caution": "Some of these results are doubtful; see the notes after them.", "structure": {"cell": {"a": 8.931, "b": 9.609, "c": 14.53}, "sites": [["Rb", "8f", 0.25, 0.25, 0.25], ["Rb", "8h", 0, 0.22, 0], ["P", "8i", 0, 0, 0.3508], ["P", "16n", 0.2083, 0, 0.4259]], "relaxed_in": "r²SCAN+rVV10", "starting_structure": "a measured one from the Crystallography Open Database"}, "values": {"filled_shells": {"Rb 4p": {"electrons_per_atom": 6.0, "centre_eV": -12.0, "lower_mark_eV": -12.3, "upper_mark_eV": -11.7}, "P 3p": {"electrons_per_atom": 3.8, "centre_eV": -3.45, "lower_mark_eV": -9.0, "upper_mark_eV": -0.8}}, "shares_within_0.3_eV_of_the_valence_band_top_percent": {"P 3p": 92, "the rest": 8}, "shares_within_0.3_eV_of_the_conduction_band_bottom_percent": {"P 3p": 53, "the rest": 47}, "shares_of_the_highest_filled_state_percent": {"P 3p": 94, "the rest": 6}, "shares_of_the_lowest_empty_state_percent": {"P 3p": 46, "the rest": 54}}, "ground_state": {"method": "r²SCAN+rVV10", "program": "our DFT code", "energy_above_hull_meV_per_atom": 0, "magnetic_order": "none"}, "notes_on_the_results": {"notes": ["The highest energy at which Rb 4p holds most of the states is −11.46 eV, and the next band begins 1.65 eV above that.", "The rest of the states lies in shells that aren't named, such as most elements' outer s, or in no orbital, as between the atoms. At the conduction-band bottom it is so large that the named shells are a poor description. Most metals' empty p shells aren't projected on, so their neighbours' counts and shares take in part of that weight.", "The remaining notes are on the crystal's structure and ground state.", "At its size, the gap in r²SCAN+rVV10 is typically 20 to 40% too narrow, by our tests, and can be under half the real one."]}, "run_times": {"this_property": ["Our DFT code, r²SCAN+rVV10 single point with density of states (10 atoms, 5×5×5 k-mesh, 10×10×10 k-mesh for the density of states): 16 s on 16 vCPUs (AMD EPYC)."]}}